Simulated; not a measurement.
{"formula": "Au3F8", "space_group": "P2_1/c", "property": "phonon spectrum", "method": {"name": "harmonic phonons by finite displacements in r²SCAN+rVV10", "program": "The DFT code for the forces and phonopy 4.13 for the interpolation, with our own scripts for the force constants and sums", "known_error": "In our tests of r²SCAN on magnetic insulators, mostly with a U, the highest optical frequency at Γ, without any longitudinal shift, was typically 1% from the measured one and at worst 35% (17 crystals), and the entropy, which lacks the spins' part, up to 22% too low (4)."}, "notes": ["The force constants are from frozen waves at 8 distinct wavevectors, on a superlattice that is at least 10 Å across. One 10.5 Å across wasn't run, since it might have passed our limits on one calculation's memory, time or number of runs.", "The LO–TO splitting is from Born charges and ε∞ found by perturbation theory with PBEsol+U, on the crystal as relaxed in PBEsol+U, with a U of 2.5 eV on Au, so the longitudinal modes and the highest frequency are less sure than the rest.", "The optical frequencies at Γ are without the shift of the longitudinal modes.", "The sums over the modes are given whether or not the crystal survives to each temperature, and leave out anharmonicity, thermal expansion and the spins' part.", "An instability between the calculated wavevectors could be missed, as could a weak one to a uniform strain.", "The Debye temperature is that of a Debye spectrum with the same mean frequency, and can lie far from the usual one, which rests on the sound waves.", "The dispersion's lines are in the reciprocal axes of the conventional cell, and run from Γ up to the wave that doubles the primitive cell. A point with * is interpolated, which is least sure for the lowest branches, and can make a real mode imaginary. At ζ = 0 the longitudinal modes have their shift for that direction.", "Wavevectors q are in the reciprocal axes of the conventional cell.", "The values leave out spin–orbit coupling.", "The remaining notes are on the crystal's structure and ground state.", "Without a U, the gap in r²SCAN+rVV10 of a compound with moments on an open d shell can be several times too narrow.", "r²SCAN+rVV10 can choose the wrong magnetic order, or give one to a crystal that really has none."], "caution": "Some of these results are doubtful; see the notes after them.", "values": {"has_imaginary_modes": false, "highest_frequency_cm-1": 624, "optical_frequencies_at_gamma_cm-1": [38, 42, 50, 52, 62, 64, 65, 70, 74, 82, 87, 90, 94, 98, 107, 122, 124, 129, 143, 152, 153, 155, 161, 182, 198, 200, 208, 208, 221, 223, 229, 231, 235, 235, 238, 244, 258, 261, 276, 286, 293, 333, 344, 352, 354, 368, 374, 490, 509, 516, 520, 524, 528, 532, 535, 579, 582, 582, 587, 588, 598, 600, 618], "highest_longitudinal_frequency_at_gamma_cm-1": 624, "frequencies_at_zone_boundary_cm-1": {"q = (0, 1/2, 0)": [19, 19, 26, 26, 45, 45, 60, 60, 66, 66, 74, 74, 84, 84, 91, 91, 101, 101, 122, 122, 131, 131, 143, 143, 173, 173, 194, 194, 202, 202, 215, 215, 227, 227, 233, 233, 238, 238, 241, 241, 274, 274, 289, 289, 336, 336, 361, 361, 368, 368, 497, 497, 524, 524, 530, 530, 531, 531, 583, 583, 587, 587, 598, 598, 622, 622], "q = (1/2, 0, 0)": [31, 34, 48, 54, 55, 56, 56, 61, 62, 67, 79, 79, 81, 81, 82, 84, 102, 105, 112, 126, 138, 141, 143, 150, 152, 161, 179, 191, 196, 198, 204, 215, 219, 223, 237, 240, 242, 247, 251, 257, 263, 276, 285, 292, 331, 346, 353, 355, 371, 374, 489, 510, 517, 520, 526, 532, 536, 537, 583, 583, 588, 589, 591, 595, 598, 599], "q = (0, 1/2, 1/2)": [32, 32, 47, 47, 49, 49, 58, 58, 66, 66, 66, 66, 79, 79, 88, 88, 99, 99, 104, 104, 129, 129, 144, 144, 172, 172, 186, 186, 202, 202, 210, 210, 221, 221, 234, 234, 246, 246, 248, 248, 278, 278, 290, 290, 338, 338, 354, 354, 371, 371, 497, 497, 519, 519, 534, 534, 537, 537, 580, 580, 588, 588, 597, 597, 613, 613], "q = (1/2, 1/2, 1/2)": [36, 36, 41, 41, 49, 49, 60, 60, 65, 65, 75, 75, 80, 80, 87, 87, 101, 101, 128, 128, 137, 137, 155, 155, 170, 170, 181, 181, 196, 196, 216, 216, 219, 219, 229, 229, 240, 240, 248, 248, 278, 278, 296, 296, 337, 337, 352, 352, 376, 376, 500, 500, 519, 519, 526, 526, 536, 536, 582, 582, 588, 588, 592, 592, 598, 598], "q = (1/2, 0, 1/2)": [37, 37, 41, 41, 47, 47, 59, 59, 65, 65, 72, 72, 80, 80, 88, 88, 100, 100, 141, 141, 143, 143, 152, 152, 154, 154, 179, 179, 203, 203, 210, 210, 222, 222, 231, 231, 236, 236, 254, 254, 276, 276, 295, 295, 336, 336, 356, 356, 374, 374, 496, 496, 523, 523, 527, 527, 534, 534, 580, 580, 583, 583, 592, 592, 602, 602], "q = (0, 0, 1/2)": [40, 40, 43, 43, 54, 54, 60, 60, 61, 61, 64, 64, 74, 74, 78, 78, 100, 100, 129, 129, 129, 129, 141, 141, 156, 156, 195, 195, 200, 200, 208, 208, 217, 217, 240, 240, 244, 244, 250, 250, 277, 277, 291, 291, 336, 336, 357, 357, 369, 369, 496, 496, 522, 522, 532, 532, 536, 536, 582, 582, 592, 592, 595, 595, 609, 609], "q = (1/2, 1/2, 0)": [41, 41, 45, 45, 54, 54, 62, 62, 69, 69, 74, 74, 80, 80, 83, 83, 100, 100, 126, 126, 129, 129, 142, 142, 164, 164, 191, 191, 196, 196, 206, 206, 225, 225, 234, 234, 246, 246, 249, 249, 272, 272, 288, 288, 336, 336, 358, 358, 371, 371, 497, 497, 521, 521, 531, 531, 535, 535, 582, 582, 585, 585, 594, 594, 603, 603]}, "dispersion_cm-1": {"(ζ, 0, 0)": {"ζ = 0": [0, 0, 0, 38, 42, 50, 52, 62, 65, 65, 70, 74, 86, 87, 91, 93, 98, 107, 122, 124, 129, 143, 153, 153, 155, 161, 182, 200, 203, 208, 208, 221, 223, 230, 231, 235, 238, 243, 244, 258, 261, 276, 286, 293, 333, 344, 352, 354, 370, 374, 490, 509, 516, 520, 524, 528, 535, 536, 582, 582, 587, 588, 592, 599, 603, 618], "ζ = 1/4*": [18, 22, 44, 47, 52, 53, 56, 60, 64, 67, 69, 75, 80, 82, 85, 86, 104, 105, 118, 131, 138, 139, 144, 148, 156, 162, 183, 191, 195, 203, 207, 212, 218, 225, 233, 238, 238, 245, 251, 254, 275, 275, 285, 293, 332, 345, 353, 354, 370, 374, 490, 510, 517, 519, 524, 530, 537, 538, 582, 582, 587, 590, 592, 598, 601, 605], "ζ = 1/2": [31, 34, 48, 54, 55, 56, 56, 61, 62, 67, 79, 79, 81, 81, 82, 84, 102, 105, 112, 126, 138, 141, 143, 150, 152, 161, 179, 191, 196, 198, 204, 215, 219, 223, 237, 240, 242, 247, 251, 257, 263, 276, 285, 292, 331, 346, 353, 355, 371, 374, 489, 510, 517, 520, 526, 532, 536, 537, 583, 583, 588, 589, 591, 595, 598, 599]}, "(0, ζ, 0)": {"ζ = 0": [0, 0, 0, 38, 42, 50, 52, 62, 64, 65, 70, 78, 82, 88, 90, 93, 99, 107, 123, 124, 129, 143, 152, 153, 157, 161, 182, 198, 200, 208, 208, 221, 223, 229, 231, 235, 237, 238, 243, 258, 261, 276, 286, 293, 333, 344, 354, 356, 368, 374, 490, 509, 520, 524, 527, 528, 532, 536, 579, 582, 587, 588, 597, 600, 618, 624], "ζ = 1/4*": [10, 13, 24, 29, 39, 52, 58, 60, 62, 67, 69, 80, 83, 87, 87, 92, 98, 107, 120, 126, 129, 134, 146, 148, 166, 170, 186, 196, 201, 206, 210, 219, 225, 229, 231, 235, 236, 238, 242, 249, 269, 276, 286, 292, 334, 341, 357, 358, 368, 372, 492, 504, 523, 525, 525, 529, 532, 535, 580, 583, 587, 587, 597, 599, 619, 623], "ζ = 1/2": [19, 19, 26, 26, 45, 45, 60, 60, 66, 66, 74, 74, 84, 84, 91, 91, 101, 101, 122, 122, 131, 131, 143, 143, 173, 173, 194, 194, 202, 202, 215, 215, 227, 227, 233, 233, 238, 238, 241, 241, 274, 274, 289, 289, 336, 336, 361, 361, 368, 368, 497, 497, 524, 524, 530, 530, 531, 531, 583, 583, 587, 587, 598, 598, 622, 622]}, "(0, 0, ζ)": {"ζ = 0": [0, 0, 0, 38, 42, 50, 52, 62, 64, 65, 70, 74, 83, 87, 93, 94, 98, 107, 122, 124, 129, 143, 152, 153, 155, 161, 182, 198, 200, 208, 208, 221, 223, 231, 231, 235, 235, 238, 244, 258, 261, 276, 286, 293, 333, 344, 352, 357, 368, 374, 490, 509, 516, 521, 524, 528, 535, 539, 582, 582, 587, 588, 599, 600, 616, 618], "ζ = 1/4*": [20, 23, 31, 45, 45, 49, 53, 63, 64, 69, 69, 72, 78, 80, 80, 87, 103, 104, 121, 126, 136, 140, 142, 144, 158, 159, 187, 192, 200, 203, 211, 216, 218, 224, 237, 238, 240, 241, 245, 254, 268, 278, 288, 293, 333, 340, 354, 359, 367, 373, 492, 502, 521, 521, 525, 531, 537, 538, 581, 582, 589, 590, 598, 601, 610, 613], "ζ = 1/2": [40, 40, 43, 43, 54, 54, 60, 60, 61, 61, 64, 64, 74, 74, 78, 78, 100, 100, 129, 129, 129, 129, 141, 141, 156, 156, 195, 195, 200, 200, 208, 208, 217, 217, 240, 240, 244, 244, 250, 250, 277, 277, 291, 291, 336, 336, 357, 357, 369, 369, 496, 496, 522, 522, 532, 532, 536, 536, 582, 582, 592, 592, 595, 595, 609, 609]}}, "density_of_states": {"bin_width_cm-1": 40, "percent_of_modes": [4, 16, 8, 9, 7, 11, 8, 3, 6, 3, 0, 0, 4, 8, 9, 3]}, "mean_frequency_cm-1": 266, "mean_frequency_by_element_cm-1": {"Au": 130, "F": 317}, "debye_temperature_of_the_mean_frequency_K": 511, "widest_gap_cm-1": 113, "branch_groups": [{"branches": 44, "range_cm-1": [0, 297], "kinetic_energy_percent": {"F": 63, "Au": 37}}, {"branches": 2, "range_cm-1": [331, 346], "kinetic_energy_percent": {"F": 96}}, {"branches": 4, "range_cm-1": [352, 376], "kinetic_energy_percent": {"F": 87, "Au": 13}}, {"branches": 8, "range_cm-1": [489, 539], "kinetic_energy_percent": {"F": 96}}, {"branches": 8, "range_cm-1": [578, 624], "kinetic_energy_percent": {"F": 88, "Au": 12}}], "zero_point_energy_meV_per_atom": 49.5, "vibrational_free_energy_meV_per_atom": {"50 K": 49, "100 K": 45, "200 K": 28, "298 K": 3, "600 K": -114, "1000 K": -327}, "vibrational_entropy_J_per_K_mol_atoms": {"50 K": 4.4, "100 K": 10.6, "200 K": 20.9, "298 K": 28.8, "600 K": 44.6, "1000 K": 56.9}, "isochoric_heat_capacity_J_per_K_mol_atoms": {"50 K": 6.4, "100 K": 11.8, "200 K": 18.0, "298 K": 21.0, "600 K": 23.8, "1000 K": 24.5}, "isochoric_specific_heat_at_298_K_J_per_g_K": 0.311, "mean_on_site_force_constant_N_per_m": {"Au": 437, "F": 147}, "rms_displacement_along_one_axis_at_298_K_Å": {"Au": 0.114, "F": 0.146}, "rms_displacement_along_one_axis_at_0_K_Å": {"Au": 0.036, "F": 0.067}, "rms_displacement_by_axis_at_298_K_Å": {"Au": {"a": 0.119, "b": 0.105, "c": 0.119}, "F": {"a": 0.156, "b": 0.138, "c": 0.156}}}, "structure": {"cell": {"a": 5.117, "b": 10.645, "c": 7.63, "beta": 132.19}, "sites": [["Au", "2a", 0, 0, 0], ["Au", "4e", 0.1346, 0.1805, 0.4523], ["F", "4e", 0.0545, 0.6553, 0.7052], ["F", "4e", 0.1832, 0.5976, 0.3599], ["F", "4e", 0.3384, 0.0223, 0.6067], ["F", "4e", 0.4178, 0.2306, 0.2468]], "relaxed_in": "r²SCAN+rVV10", "starting_structure": "a measured one from the Crystallography Open Database"}, "ground_state": {"method": "r²SCAN+rVV10", "program": "dft", "energy_above_hull_meV_per_atom": 0, "magnetic_order": "ferromagnetic", "kind_of_order_is_decided_in_this_method": false}, "notes_on_the_results": {"notes": ["The zone's boundary is listed only where a wave doubles the cell. The softest mode there has 78% of its kinetic energy on Au and 22% on F, and moves the atoms mostly along a.", "The displacements are rough, since they rest on long waves that slide layers, chains or molecules past one another.", "The forces are those of its calculated ferromagnetic order at 0 K.", "The remaining notes are on the crystal's structure and ground state.", "The magnetic order is undecided, since the lowest states are too close to rank with confidence.", "The gap depends on the order: in r²SCAN+rVV10 and on the same k-points, another state, with opposed spins and no net moment, has a gap that is 0.07 eV wider."]}, "run_times": {"this_property": ["r²SCAN+rVV10 single point, 160 runs (spin-polarised): from 16 s (22 atoms, 96 k-points) to 2.6 min (44 atoms, 48 k-points) on 16 vCPUs, summing to 3.9 h.", "PBEsol+U single point, 4 runs (22 atoms, spin-polarised): from 9 s (16 k-points, light settings) to 19 s (36 k-points) on 4 vCPUs (AMD EPYC), summing to 56 s.", "PBEsol+U search for the lowest filling of the orbitals, 2 runs (22 atoms, 8 k-points, spin-polarised, light settings): 8 to 54 s each on 4 vCPUs (AMD EPYC).", "PBEsol+U relaxation, 3 runs (22 atoms, spin-polarised): from 12 s (36 k-points, 2 steps) to 51 s (36 k-points, 17 steps) on 16 vCPUs (AMD EPYC), summing to 90 s.", "PBEsol+U single point with band energies, 2 runs (22 atoms, 128 k-points, spin-polarised): 22 s (bands at 37 k-points) and 39 s (bands at 100 k-points) on 16 vCPUs (AMD EPYC).", "PBEsol+U DFPT permittivity and Born charges with their ground state (22 atoms, 48 k-points, 192-point k-mesh for the field's response in a reduced basis, spin-polarised): 6.1 min on 16 vCPUs (AMD EPYC).", "phonopy, phonon spectrum and thermal properties from given force constants (22 atoms): 13 s on 4 vCPUs (Intel Xeon).", "phonopy, phonon density of states from given force constants (22 atoms): 4 s on 4 vCPUs (Intel Xeon).", "phonopy, phonon dispersion from given force constants (22 atoms): 2 s on 4 vCPUs (Intel Xeon).", "Together these used 65 vCPU-hours."]}}